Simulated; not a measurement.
{"formula": "La3Ga5SnO14", "space_group": "P321", "property": "point defect", "of": {"defect": "Al on Sn's site"}, "method": {"name": "HSE06 supercell at one k-point, with the atoms held where r²SCAN left them after a search in PBEsol, and corrected for its size", "program": "VASP 6.6.1, with our DFT code for the band gap and the permittivities, and pydefect 0.10.1 for the correction", "known_error": "Only two deep acceptors' levels were checked, which were 0.06 and 0.13 eV deeper than measured; it binds localised holes less deeply than our study in r²SCAN, by up to 2 eV in the widest gaps."}, "notes": ["Only the nearest neighbours are listed, so longer bonds may be left out.", "The remaining notes are on the crystal's structure and ground state.", "The gap in r²SCAN is typically 20 to 30% too narrow, by our tests."], "caution": "Some of these results are doubtful; see the notes after them.", "structure": {"cell": {"a": 8.281, "c": 5.167}, "sites": [["La", "3e", 0.4279, 0, 0], ["Ga", "2d", "1/3", "2/3", 0.4697], ["Ga", "3f", 0.7558, 0, 0.5], ["Sn", "1a", 0, 0, 0], ["O", "2d", "1/3", "2/3", 0.8191], ["O", "6g", 0.0828, 0.2266, 0.7585], ["O", "6g", 0.147, 0.6886, 0.3049]], "relaxed_in": "r²SCAN", "starting_structure": "a measured one from the Crystallography Open Database"}, "values": {"host_band_gap_eV": 5.18, "stable_charges": [2, -1], "transition_levels": [{"charges": "+2/-1", "above_valence_band_eV": 1.15, "below_conduction_band_eV": 4.02}]}, "ground_state": {"method": "r²SCAN", "program": "our DFT code", "energy_above_hull_meV_per_atom": 0, "magnetic_order": "none"}, "notes_on_the_results": {"notes": ["By its imaginary polar vibration the perfect crystal would distort at 0 K, and these numbers are for the undistorted form.", "Charges from +3 to −1 were calculated, in a supercell of 69 atoms whose images lie 9.8 Å apart. There, at one mean-value k-point, away from Γ, VASP relaxed 21 defect structures with PBEsol, and then, with r²SCAN, the best at each charge that the defect held. A relaxation stops, often at its first step in the second functional, once it is predicted to gain under 4 meV more in the first or 8 meV in the second, and that gain is counted. One that runs out of steps may have up to 50 meV left. The size correction (after Kumagai and Oba) uses a static permittivity taken as 19 to 112 by axis. In our DFT code's perturbation theory with r²SCAN a polar vibration is imaginary, at 20i cm⁻¹, so the crystal has no static permittivity of its own, and that vibration is taken as real and very soft.", "VASP then ran HSE06 on five of the defect's structures and on the perfect cell, with the atoms held. Those are the states that were stable in r²SCAN or might become so, and the hybrid hasn't tested any other charge. The valence-band top is the perfect cell's highest level, moved by r²SCAN's step from its k-point to the true top, and the gap of 5.2 eV is HSE06's by our DFT code. These values leave out spin–orbit coupling, which hardly changes the ground state's gap.", "As the Fermi level rises through the gap, the defect's charge goes from +2 to −1. (+2/−1) lies 1.15 eV above the valence-band top and 4.02 eV below the conduction-band bottom. It takes more than one electron at once (negative U), and there the charge +1 lies 0.99 eV higher and 0 lies 0.12 eV higher.", "Counting from the valence-band top, the study from r²SCAN's energies, in the same gap, has (+2/0) unsettled at 0.94 eV; (0/−1) at 1.48 eV. That study's energy at a charge of 0 isn't plain r²SCAN's, whose self-interaction tends to spread a carrier. The trapped hole's energy is taken from its orbital, as calculated in the same structure without that carrier.", "At a charge of −1, it has 6 O at 1.94 Å, where Sn had 6 O at 2.06 Å. At a charge of +2, with one unpaired electron and 90% of the atoms' spin on two O, it has 5 O at 1.81 to 1.93 Å, where Sn had 6 O at 2.06 Å (of which 1 O is now 2.70 Å away), and lies 0.3 Å off the site, and one O atom has moved 1.5 Å off its site, and two O have formed a bond of 1.35 Å.", "At a charge of +2, HSE06 leaves a force of 1.4 eV/Å, net of any in the perfect cell, on an atom, so that state might gain up to some tenths of an eV by relaxing. With self-interaction taken out, the study in r²SCAN traps a hole 1.48 eV from the valence-band top, at a charge of 0. Methods can differ by half an eV or more on such a carrier, even on one structure.", "HSE06 often makes so wide a gap too narrow, by a few tenths of an eV or, in the widest, by over 2 eV, so levels may lie further from one edge or both than is given, and one just inside the true gap may be missed."]}, "run_times": {"this_property": ["Our DFT code, r²SCAN single point (23 atoms, 36 k-points): 14 s on 4 vCPUs (AMD EPYC).", "Our DFT code, HSE06 single point with band energies (23 atoms, 36 k-points, bands at 1 k-point): 1.8 min on 16 vCPUs (AMD EPYC).", "Our DFT code, r²SCAN single point with band energies (23 atoms, 72 k-points, bands at 4 k-points): 20 s on 4 vCPUs (AMD EPYC).", "Our DFT code, r²SCAN DFPT Γ-point phonons, permittivity and Born charges with their ground state (23 atoms, 36 k-points, further k-points of its own for the field's response): 80 s on 16 vCPUs (AMD EPYC).", "pydefect, finite-size charge corrections, 34 runs: 2 to 5 s each on 4 vCPUs, summing to 1.8 min.", "Its runs, timed or not, include those on the perfect crystal, and the semilocal search for the defect's structures."]}}